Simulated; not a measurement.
{"formula": "Li2SiSe3", "space_group": "Cmc2_1", "property": "effective masses", "method": {"name": "r²SCAN without spin–orbit coupling or phonons, as the bare bands' conductivity masses, averaged over each edge's carriers at 300 K", "program": "The DFT code and BoltzTraP2 26.3.1", "known_error": "In our tests against HSE06 with spin–orbit coupling, r²SCAN's mean masses were 8% off for the electrons of 12 semiconductors and 13% off for the holes of nine, which were mostly too light."}, "notes": ["A carrier's mass is the harmonic mean over directions.", "The distance to the next band is the least at one k-point, among the states within 0.1 eV of the edge.", "Coordinates of k are in the reciprocal axes of the conventional cell.", "The remaining notes are on the crystal's structure and ground state.", "The gap in r²SCAN is typically 20 to 30% too narrow, by our tests."], "structure": {"cell": {"a": 12.222, "b": 7.115, "c": 6.362}, "sites": [["Li", "8b", 0.1649, 0.1526, 0], ["Si", "4a", 0, 0.3371, 0.4847], ["Se", "4a", 0, 0.3544, 0.8587], ["Se", "8b", 0.154, 0.1924, 0.3948]], "relaxed_in": "r²SCAN", "starting_structure": "a calculated one, made by putting other elements into a structure from the Materials Project or the Crystallography Open Database and relaxing it with the learned potential PET-OMat"}, "values": {"electron_mass_mₑ": 0.66, "electron_masses_by_direction_mₑ": {"along c": 0.5, "along a": 0.67, "along b": 0.91}, "electron_density_of_states_mass_mₑ": 1.6, "effective_density_of_conduction_states_at_300_K_per_cm3": 5.1e+19, "conduction_bottom_at": "near k = (0, 0.66, 0.33)", "distance_to_the_next_conduction_band_eV": 0.21, "hole_mass_mₑ": 1.3, "hole_masses_by_direction_mₑ": {"along c": 0.72, "along a": 1.5, "along b": 3.1}, "hole_density_of_states_mass_mₑ": 2.7, "effective_density_of_valence_states_at_300_K_per_cm3": 1.1e+20, "valence_top_at": "near k = (0, 0.06, 0.46)", "distance_to_the_next_valence_band_eV": 0.0}, "ground_state": {"method": "r²SCAN", "program": "dft", "energy_above_hull_meV_per_atom": 9, "magnetic_order": "none"}, "notes_on_the_results": {"notes": ["The remaining notes are on the crystal's structure and ground state.", "An estimate puts this formula's other structure higher. It rests on a stored DFT result in the DFT code's r²SCAN+rVV10, shifted by a fit to the scale of the DFT code's r²SCAN. Only the shift depends on a structure that a learned potential relaxed."]}, "run_times": {"this_property": ["r²SCAN single point with band energies, 2 runs (12 atoms, 36 k-points): 10 s (bands at 2 k-points) and 30 s (bands at 45 k-points) on 4 vCPUs (Intel Xeon).", "r²SCAN single point with band energies, 5 runs (12 atoms, 36 k-points): from 17 s to 67 s (both of those: bands at 320 k-points) on 16 vCPUs, summing to 2.8 min.", "BoltzTraP2, band interpolation and Boltzmann transport (12 atoms, 5 bands, 749 irreducible k-points): 18 s on 4 vCPUs (AMD EPYC).", "Together these used 49 vCPU-minutes."]}}